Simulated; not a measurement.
{"formula": "Np3Te4", "space_group": "I-43d", "property": "Bader charges", "method": {"name": "r²SCAN+rVV10, with Bader's analysis of the density", "program": "our DFT code", "known_error": "In our tests on over 100 crystals, our DFT code's and VASP's mean charges of an element differed by 0.01 e in the median, and by about 0.3 e at most, in perchlorates, where our DFT code's match a calculation with all the electrons."}, "notes": ["A Bader charge is not an oxidation state: in a salt it's usually smaller, and in an alloy it also counts how the atoms share the space.", "Our own script averages the atoms' charges, and gives any maximum of the density on a bond between two like atoms of a non-metal or metalloid to those atoms.", "Electrons between the atoms, as in an electride, count as an atom's unless the density has a maximum there.", "The values leave out spin–orbit coupling.", "The remaining notes are on the crystal's structure and ground state.", "A partly filled 5f shell has several states in r²SCAN, and a calculation can end in one that is up to 0.1 eV per atom above the lowest, with another gap and another ranking of the magnetic orders. In our tests, r²SCAN's volumes for metals with moments on uranium, plutonium or americium ran from 6% too small to 15% too large.", "The ground state's moments on neptunium are the spins alone, without the orbital moments that spin–orbit coupling brings. The real moments on neptunium, and their order, may be quite different, and in many such metals they vanish.", "DFT can miss strong correlation in the 5f bands of neptunium, so the real states at the Fermi level may be quite different.", "r²SCAN+rVV10 can give a metal moments that are too large, or that the real one lacks, and can choose the wrong order."], "caution": "The crystal's structure or ground state is in some doubt; see the notes after the results.", "values": {"mean_charges_e": {"Np": 1.53, "Te": -1.15}, "mean_basin_volumes_Å3": {"Np": 23.3, "Te": 35.2}}, "structure": {"cell": {"a": 9.446}, "sites": [["Np", "12a", 0.375, 0, 0.25], ["Te", "16c", 0.0749, 0.0749, 0.0749]], "relaxed_in": "r²SCAN+rVV10", "starting_structure": "a measured one from the Crystallography Open Database"}, "ground_state": {"method": "r²SCAN+rVV10", "program": "our DFT code", "energy_above_hull_meV_per_atom": 0, "magnetic_order": "ferromagnetic"}, "notes_on_the_results": {"notes": ["The remaining notes are on the crystal's structure and ground state.", "A distortion to a lower symmetry strains the crystal by up to 0.3% and shifts atoms by up to 0.03 Å, which is averaged out in the structure that is given."]}, "run_times": {"this_property": ["Our DFT code, r²SCAN+rVV10 single point with Bader charges (14 atoms, 6×6×6 k-mesh, spin-polarised): 15 min on 16 vCPUs (AMD EPYC)."]}}